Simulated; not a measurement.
{"formula": "C8H10O8", "space_group": "P2_1/c", "property": "relaxed structure and formation energy", "method": {"name": "r²SCAN+rVV10", "program": "dft", "known_error": "On molecular and organic crystals with hydrogen in our tests, none with a Hubbard U, it put 14 formation energies 0.1 eV per atom below their measured enthalpies, and made volumes 5% too small, on average. Its competing phases and elements may have used any of our builds. Put on one zero, their energies agreed within 0.13 meV per atom in nine of ten, but about one magnetic run in fifty ended in another state."}, "notes": ["The hull is built from a list of measured and predicted phases of these elements, in the same method. Most of those were relaxed by a learned potential and then loosely by DFT, which in a few left the potential's cell as it was.", "The formation energy leaves out zero-point energy, which matters with so much hydrogen.", "The cohesive energy is relative to free atoms, and not to free molecules.", "An organic compound can lie far above the hull and still keep, since its bonds change only over high barriers.", "The groups are judged by their atoms' distances, and leave out bonds to metals.", "A label such as C1 counts that element's sites, in the structure's order.", "The formation energy is relative to graphite, H₂ molecules and O₂ molecules.", "Our list of phases has no other structure of this formula, so none was compared.", "In a crystal of molecules, the gap in r²SCAN+rVV10 was typically 35 to 45% narrower than by G₀W₀ in our tests."], "values": {"formation_energy_eV_per_atom": -0.749, "energy_above_hull_meV_per_atom": 106, "cohesive_energy_eV_per_atom": 4.9, "band_gap_eV": 2.21, "gap_is_direct": false, "least_direct_gap_eV": 2.29, "density_g_per_cm3": 1.75, "volume_Å3_per_atom": 8.52, "magnetic_order": "none", "covalent_groups_of_non_metals_per_formula_unit": {"C8H6O6": 1, "H2O": 2}, "dimensions_of_bonding": 0, "is_polar": false, "nearest_neighbours_Å": {"H–O": 0.98, "C–H": 1.08, "C–O": 1.25, "C–C": 1.39}, "neighbours": {"C1": "1 O at 1.35 Å and 2 C at 1.39 and 1.41 Å", "C2": "3 C (1 at 1.39, 1 at 1.41 and 1 at 1.47 Å)", "C3": "1 H at 1.08 Å and 2 C at 1.39 Å (C–C–C 121°)", "C4": "2 O at 1.25 and 1.30 Å (123° apart) and 1 C at 1.47 Å", "H1": "1 O at 0.99 Å, facing 1 O at 1.66 Å (O–H···O 147°)", "H2": "1 C at 1.08 Å", "H3 and H4": "1 O at 0.98 Å, facing 1 O at 1.77 to 1.78 Å (O–H···O 163 to 169°)", "H5": "1 O at 1.04 Å, facing 1 O at 1.46 Å (O–H···O 178°)", "O1 and O4": "1 H at 0.99 to 1.04 Å and 1 C at 1.30 to 1.35 Å", "O2": "1 C at 1.25 Å", "O3": "2 H at 0.98 Å (107° apart)"}, "lowest_mixture_of_other_formulas": [{"formula": "H2O", "space_group": "R-3", "share_of_atoms": 0.577, "formation_energy_eV_per_atom": -1.067, "structure_is_from": "the Materials Project"}, {"formula": "C", "share_of_atoms": 0.25}, {"formula": "CO2", "space_group": "Pa-3", "share_of_atoms": 0.173, "formation_energy_eV_per_atom": -1.384, "structure_is_from": "the Materials Project"}], "energy_above_that_mixture_meV_per_atom": 106}, "structure": {"cell": {"a": 5.125, "b": 17.166, "c": 5.217, "beta": 105.05}, "sites": [["C", "4e", -0.0019, 0.0773, 0.4128], ["C", "4e", 0.148, 0.5558, 0.9033], ["C", "4e", 0.1439, 0.0213, 0.3179], ["C", "4e", 0.3057, 0.6148, 0.8042], ["H", "4e", 0.1079, 0.683, 0.08], ["H", "4e", 0.2575, 0.0371, 0.1773], ["H", "4e", 0.2082, 0.1892, 0.1313], ["H", "4e", 0.4351, 0.2435, 0.0771], ["H", "4e", 0.5399, 0.636, 0.5778], ["O", "4e", 0.0021, 0.1514, 0.3275], ["O", "4e", 0.3087, 0.6841, 0.8765], ["O", "4e", 0.3133, 0.2005, 0.0041], ["O", "4e", 0.4398, 0.5899, 0.6406]], "relaxed_in": "r²SCAN+rVV10", "before_relaxation": {"source": "a measured one from the Crystallography Open Database", "space_group": "P2_1/c", "cell": {"a": 5.188, "b": 17.545, "c": 5.499, "beta": 103.03}, "sites": [["C", "4e", 0.0087, 0.0757, 0.4234], ["C", "4e", 0.1382, 0.5561, 0.9001], ["C", "4e", 0.1432, 0.0197, 0.3263], ["C", "4e", 0.2843, 0.6157, 0.7961], ["H", "4e", 0.0615, 0.6769, 0.0847], ["H", "4e", 0.2394, 0.0329, 0.2089], ["H", "4e", 0.2514, 0.1811, 0.1276], ["H", "4e", 0.4601, 0.2288, 0.1204], ["H", "4e", 0.4915, 0.6261, 0.5857], ["O", "4e", 0.0253, 0.149, 0.3449], ["O", "4e", 0.2796, 0.6828, 0.8554], ["O", "4e", 0.3463, 0.1992, 0.0337], ["O", "4e", 0.4188, 0.5903, 0.6391]]}}, "measured": ["Measured at 295 K: a = 5.188 Å, b = 17.545 Å, c = 5.499 Å and β = 103.03° (Cheng et al., Acta Crystallographica E, 2010; COD 2227011). The relaxed volume is 9.1% smaller. In the measured cell, the relaxed fractional coordinates put every atom but H within 0.21 Å of its measured place, and every H within 0.36 Å. A measured place of H is often rough, above all where it was found with X-rays, which hardly see H and put it too near the atom that it is bonded to."], "notes_on_the_results": {"notes": ["DFT reaches this structure both by itself and after a learned potential has taken the relaxation's first steps. No distortion of lower symmetry was looked for, except any that an order of spins or orbitals brings, so the crystal may be unstable against one.", "Its volume ends 9% smaller than in the measured structure from which it began. The calculation leaves out thermal and zero-point expansion.", "The strongest bonds, judged by their lengths, form separate C₈H₆O₆ and H₂O groups, and the shortest contact between those is H–O at 1.46 Å. Between atoms other than H it is O–O at 2.50 Å.", "No moments survive from a start with parallel spins.", "The band gap is indirect, from a point near k = (0.13, 0.08, −0.46) to Γ. The least direct gap lies at a point near k = (0, 0.08, 0.37). Here k is in the reciprocal axes of the conventional cell."]}, "run_times": {"relaxation_and_ground_state": ["The learned potential PET-MAD, first guess at the structure, which DFT may not use (52 atoms): 23 s on 4 vCPUs (Intel Xeon).", "r²SCAN+rVV10 single point, 2 runs (52 atoms, 20 k-points, spin-polarised): 9 to 20 s each on 16 vCPUs (Intel Xeon).", "r²SCAN+rVV10 relaxation, 5 runs (52 atoms): from 9 s (24 k-points, 2 steps) to 55 s (20 k-points, 16 steps) on 16 vCPUs (Intel Xeon), summing to 2.1 min.", "r²SCAN+rVV10 single point with band energies, 2 runs (52 atoms, 24 k-points): 13 s (bands at 33 k-points) and 22 s (bands at 53 k-points) on 16 vCPUs (Intel Xeon).", "Together these used 53 vCPU-minutes."]}}